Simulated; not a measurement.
{"material": "amorphous SiO₂/largely crystalline HfO₂ with an oxide layer of 50% Mg and 50% Sm", "family": "dipole layers between amorphous silica and largely crystalline hafnia", "design": {"dopant": "Mg", "codopant": "Sm", "share": 50}, "added_cations_1e14_per_cm2": {"Mg": 3.63, "Sm": 3.63}, "method": "Learned potentials made this structure. NEP89 quenched the two films, and PET-MAD relaxed them, and then, with every mass set to 25 u, melted the middle of the stack at 5000 K, held it at 3200 K for 4.5 ps, cooled it to 1400 K in 9 ps and then to 100 K, and relaxed it. r²SCAN in our DFT code at 500 eV (PAW, Γ point, dipole correction) then relaxed it for up to 12 steps, towards 0.12 eV/Å. Atoms tagged 0 stayed where the potentials put them, and those tagged 2 moved as one body. The undoped stacks' and crystalline oxides' values were calculated beforehand in our DFT code, with the same PAW files. A threshold shift is the vacuum step of a blank, which is the same stack with a layer of HfO₂, less this stack's. The learned potential is poor for open 4f shells, so it melted Y in place of Sm, and only the DFT relaxation tells the two apart. There Sm is trivalent, with its 4f electrons held in the core, so their levels are left out of the gap.", "check_against_measurements": "This method missed its check: for six elements, differences between mean shifts were 0.32 V off, where 0.25 was allowed and predicting no change gives 0.44. That supports a large change's direction, and not its size. The other quantities are unchecked. No measured shift was compared for Sm.", "limits": "There is no silicon channel, gate metal or fixed charge, and the layer was put at the interface by hand. The potentials have no explicit long-range electrostatics. PET-MAD's energies favour large dipoles more than r²SCAN's do, so it probably exaggerates differences between layers. The slab's free faces can set its gap. The melt's height is fixed by an assumed volume for each oxide, which the added thickness mostly repeats.", "note": "This is one small glass. Its step scatters from glass to glass by 0.6 to 1.2 V, depending on the layer, so only the mean of many is a prediction. A state's shares are as our DFT code divides it among the atoms, and another division would give other shares.", "caution": "Some of these results are doubtful; see the notes after them.", "zero_of_the_shifts": "The blank only adds HfO₂ to HfO₂, which should shift nothing, yet its vacuum step lies 0.26 ± 0.05 V from that of the stack with no layer, for an unknown cause. So the zero of these shifts is unsure by about that much, and those from the blank were mostly more negative than the measured ones.", "threshold_shift_of_all_cells_V": {"mean": -0.436, "standard_error": 0.072, "cells": 128, "mean_from_the_stack_with_no_layer": -0.172}, "r2SCAN": {"vacuum_step_hafnia_less_silica_eV": -1.244, "slab_gap_eV": 4.049, "highest_filled_state_shares": {"O": 0.95, "Si": 0.0, "Hf": 0.02, "Sm": 0.01, "Mg": 0.01}, "lowest_empty_state_shares": {"O": 0.54, "Si": 0.04, "Hf": 0.11, "Sm": 0.12, "Mg": 0.19}, "threshold_shift_V": -0.374, "largest_force_left_eV_per_angstrom": 0.081, "dopants": {"Mg": {"effective_coordination_number": 3.68, "oxygen_bond_angstrom": 1.972, "share_of_its_oxygens_on_Si": 0.33, "share_of_its_oxygens_on_Hf": 0.58}, "Sm": {"effective_coordination_number": 5.95, "oxygen_bond_angstrom": 2.341, "share_of_its_oxygens_on_Si": 0.41, "share_of_its_oxygens_on_Hf": 0.53}}, "Si_O_Si_bridges": 44, "oxygens_on_one_Si": 8, "O_O_bonds": 0}, "structure_from_the_learned_potentials": {"cell_angstrom": [10.5, 10.5, 28.0], "elements": "O O O O Si O Si O O O O O Si O O Si Si Si O Si Si O O O Si O Si O O Si O O O Si O O O O O Si Si O O Si O O O O O Si Si O O O O O O Si Si O Si O O O Si Si O O Si O O Si O O Hf Hf O O O O O O O O O Hf Hf O Hf O Hf Hf Hf Hf O O Hf O Hf O O O O O O O O Hf Hf O Hf Hf Hf O O O Hf O O O O O O Hf O Hf O O O O O O Hf Hf O O O Hf O O O O Hf Hf Sm O Mg Mg O O Mg O Sm Sm O Mg O O O Sm O O", "tags": "101100001101111010111001000011101101111100010001011101000000111001010010112112121122211212111222212212111212222211222221211211111212212111122212111111111111111111", "positions_angstrom": [[4.425, 8.841, 9.123], [8.443, 6.073, 7.665], [5.728, 4.588, 11.848], [4.8, 0.94, 9.567], [9.724, 2.888, 8.146], [2.887, 0.908, 7.851], [4.263, 3.494, 6.818], [10.034, 6.24, 5.655], [0.651, 9.215, 10.018], [10.024, 0.528, 11.59], [4.219, 4.968, 6.152], [9.442, 6.505, 10.134], [3.514, 1.805, 9.124], [5.111, 6.346, 10.036], [2.62, 6.964, 13.33], [7.697, 0.242, 5.676], [2.936, 2.128, 12.203], [8.454, 5.959, 6.032], [7.672, 1.741, 11.491], [2.51, 8.187, 12.272], [6.344, 5.615, 10.766], [3.634, 6.554, 8.013], [2.22, 6.694, 5.849], [9.808, 3.253, 11.966], [1.938, 1.7, 6.764], [7.77, 4.581, 5.441], [6.352, 8.117, 5.935], [4.83, 7.526, 5.791], [7.436, 4.889, 9.768], [4.664, 10.295, 12.87], [7.974, 3.84, 13.758], [3.028, 2.708, 6.062], [8.912, 8.792, 8.77], [8.845, 5.443, 9.082], [8.655, 2.882, 6.959], [9.394, 2.017, 9.494], [3.25, 9.452, 13.041], [3.085, 3.606, 12.883], [2.721, 2.091, 10.542], [9.2, 1.905, 11.136], [7.491, 9.409, 8.319], [9.236, 10.458, 5.232], [0.541, 7.594, 7.75], [10.385, 9.476, 11.444], [6.641, 9.567, 5.203], [3.904, 3.24, 8.411], [10.012, 4.357, 8.781], [6.815, 9.853, 9.665], [6.643, 8.289, 7.518], [3.969, 7.323, 9.456], [9.424, 4.323, 13.193], [1.013, 8.852, 12.447], [7.672, 0.173, 7.31], [9.122, 8.51, 11.755], [0.144, 10.117, 7.517], [0.609, 8.67, 5.348], [5.844, 3.1, 6.647], [0.024, 8.908, 8.598], [0.727, 7.261, 6.149], [7.322, 1.73, 5.124], [8.779, 6.949, 11.554], [1.784, 1.456, 13.106], [2.944, 7.599, 10.782], [1.306, 0.767, 5.592], [0.179, 10.134, 5.887], [5.258, 9.958, 9.973], [0.671, 2.4, 7.565], [9.339, 5.907, 12.657], [3.73, 6.478, 6.416], [7.495, 7.1, 5.39], [4.398, 1.38, 12.494], [7.357, 3.101, 6.03], [7.628, 5.176, 19.185], [7.652, 1.592, 15.659], [7.49, 6.934, 22.448], [1.27, 3.326, 18.758], [7.718, 8.762, 15.677], [8.637, 1.684, 22.876], [5.192, 7.126, 17.142], [8.964, 3.435, 21.063], [7.634, 1.572, 18.507], [2.415, 10.121, 17.043], [3.387, 5.18, 22.874], [0.99, 3.431, 20.87], [0.951, 8.683, 22.829], [1.004, 10.393, 18.709], [9.185, 1.826, 16.885], [8.639, 8.682, 22.876], [6.455, 3.394, 18.688], [6.238, 3.436, 20.864], [3.784, 8.695, 17.674], [3.782, 1.619, 17.287], [1.261, 6.946, 18.765], [7.49, 3.434, 22.45], [3.393, 8.687, 22.872], [6.197, 8.685, 22.817], [4.829, 8.686, 21.343], [5.128, 1.718, 19.192], [10.081, 8.684, 21.354], [3.392, 1.684, 22.872], [2.404, 8.663, 19.122], [3.709, 3.434, 21.055], [7.591, 8.798, 18.516], [2.622, 3.38, 17.162], [2.402, 5.199, 18.794], [3.713, 6.934, 21.063], [0.106, 4.571, 14.315], [4.829, 1.686, 21.343], [7.493, 10.432, 22.449], [0.948, 1.685, 22.831], [10.08, 1.685, 21.355], [2.242, 3.432, 22.453], [6.49, 10.469, 18.815], [2.912, 5.118, 15.329], [8.962, 6.937, 21.058], [6.192, 5.185, 22.82], [2.242, 6.934, 22.454], [6.239, 6.932, 20.862], [0.992, 6.937, 20.869], [5.106, 5.184, 19.015], [3.712, 10.437, 21.056], [10.392, 3.574, 17.28], [3.202, 1.473, 15.422], [2.247, 10.433, 22.455], [10.368, 8.552, 19.076], [6.528, 6.955, 18.737], [7.858, 3.713, 17.105], [10.408, 1.698, 19.192], [2.369, 1.519, 18.781], [0.945, 5.188, 22.821], [5.53, 10.072, 14.134], [8.635, 5.187, 22.873], [4.826, 5.183, 21.345], [3.776, 5.142, 17.275], [6.196, 1.687, 22.816], [9.844, 10.405, 17.375], [10.423, 5.212, 19.307], [9.098, 5.143, 17.792], [5.11, 8.666, 19.251], [8.965, 10.434, 21.064], [0.991, 10.433, 20.874], [6.24, 10.433, 20.863], [9.238, 8.499, 16.91], [10.076, 5.187, 21.349], [1.773, 3.12, 14.882], [2.608, 7.089, 17.052], [6.61, 7.055, 15.661], [6.85, 3.635, 15.448], [5.172, 3.34, 17.049], [7.164, 6.81, 11.518], [6.732, 3.023, 12.397], [0.239, 1.588, 15.528], [1.51, 10.474, 14.854], [4.215, 5.338, 13.513], [5.818, 5.372, 14.952], [6.718, 10.419, 15.483], [0.277, 8.598, 15.442], [5.209, 10.386, 17.186], [7.897, 6.652, 17.119], [1.174, 6.598, 15.142], [10.452, 6.623, 17.114], [5.193, 9.589, 11.52]]}, "structure_after_r2SCAN": {"cell_angstrom": [10.5, 10.5, 28.0], "elements": "O O O O Si O Si O O O O O Si O O Si Si Si O Si Si O O O Si O Si O O Si O O O Si O O O O O Si Si O O Si O O O O O Si Si O O O O O O Si Si O Si O O O Si Si O O Si O O Si O O Hf Hf O O O O O O O O O Hf Hf O Hf O Hf Hf Hf Hf O O Hf O Hf O O O O O O O O Hf Hf O Hf Hf Hf O O O Hf O O O O O O Hf O Hf O O O O O O Hf Hf O O O Hf O O O O Hf Hf Sm O Mg Mg O O Mg O Sm Sm O Mg O O O Sm O O", "tags": "101100001101111010111001000011101101111100010001011101000000111001010010112112121122211212111222212212111212222211222221211211111212212111122212111111111111111111", "positions_angstrom": [[4.411, 8.849, 9.009], [8.443, 6.073, 7.665], [5.677, 4.411, 11.652], [4.863, 0.95, 9.479], [9.724, 2.888, 8.146], [2.887, 0.908, 7.851], [4.263, 3.494, 6.818], [10.034, 6.24, 5.655], [0.642, 9.137, 10.031], [9.934, 0.405, 11.544], [4.219, 4.968, 6.152], [9.413, 6.45, 10.168], [3.546, 1.786, 9.08], [5.162, 6.394, 10.024], [2.609, 6.853, 13.201], [7.697, 0.242, 5.676], [2.941, 1.985, 12.105], [8.454, 5.959, 6.032], [7.591, 1.588, 11.324], [2.533, 8.111, 12.194], [6.337, 5.525, 10.702], [3.634, 6.554, 8.013], [2.22, 6.694, 5.849], [9.737, 3.109, 11.853], [1.938, 1.7, 6.764], [7.77, 4.581, 5.441], [6.352, 8.117, 5.935], [4.83, 7.526, 5.791], [7.425, 4.845, 9.689], [4.698, 10.202, 12.785], [7.84, 3.586, 13.593], [3.028, 2.708, 6.062], [8.912, 8.791, 8.776], [8.838, 5.427, 9.069], [8.655, 2.882, 6.959], [9.386, 1.948, 9.429], [3.312, 9.317, 13.015], [3.04, 3.458, 12.765], [2.728, 1.987, 10.47], [9.126, 1.774, 11.044], [7.491, 9.409, 8.319], [9.236, 10.458, 5.232], [0.541, 7.594, 7.75], [10.355, 9.374, 11.447], [6.641, 9.567, 5.203], [3.904, 3.24, 8.411], [10.012, 4.357, 8.781], [6.815, 9.819, 9.67], [6.643, 8.289, 7.518], [3.998, 7.333, 9.412], [9.309, 4.084, 13.113], [1.051, 8.807, 12.422], [7.672, 0.173, 7.31], [9.145, 8.363, 11.849], [0.144, 10.117, 7.517], [0.609, 8.67, 5.348], [5.844, 3.1, 6.647], [0.024, 8.908, 8.598], [0.727, 7.261, 6.149], [7.322, 1.73, 5.124], [8.77, 6.811, 11.616], [1.815, 1.234, 12.947], [2.945, 7.584, 10.695], [1.306, 0.767, 5.592], [0.179, 10.134, 5.887], [5.246, 9.946, 9.876], [0.671, 2.4, 7.565], [9.332, 5.73, 12.693], [3.73, 6.478, 6.416], [7.495, 7.1, 5.39], [4.459, 1.306, 12.419], [7.357, 3.101, 6.03], [7.804, 4.754, 19.027], [7.79, 1.192, 15.528], [7.674, 6.512, 22.255], [1.459, 2.948, 18.57], [7.784, 8.348, 15.535], [8.822, 1.263, 22.683], [5.307, 6.744, 16.989], [9.148, 3.014, 20.87], [7.781, 1.15, 18.36], [2.514, 9.693, 16.868], [3.572, 4.759, 22.68], [1.174, 3.01, 20.677], [1.135, 8.262, 22.636], [1.148, 10.001, 18.524], [9.308, 1.44, 16.746], [8.823, 8.261, 22.683], [6.617, 2.97, 18.51], [6.423, 3.015, 20.67], [3.905, 8.313, 17.516], [3.955, 1.235, 17.083], [1.421, 6.56, 18.581], [7.674, 3.013, 22.256], [3.578, 8.266, 22.679], [6.382, 8.264, 22.624], [5.014, 8.265, 21.15], [5.285, 1.302, 19.008], [10.266, 8.263, 21.161], [3.577, 1.263, 22.679], [2.564, 8.274, 18.978], [3.894, 3.013, 20.862], [7.736, 8.386, 18.355], [2.842, 3.019, 17.003], [2.582, 4.837, 18.6], [3.898, 6.513, 20.87], [-0.042, 4.213, 14.266], [5.013, 1.265, 21.149], [7.677, 10.011, 22.256], [1.133, 1.264, 22.638], [10.265, 1.264, 21.162], [2.427, 3.011, 22.26], [6.622, 10.051, 18.629], [2.927, 4.838, 15.186], [9.146, 6.516, 20.865], [6.377, 4.764, 22.627], [2.427, 6.513, 22.26], [6.424, 6.511, 20.668], [1.176, 6.516, 20.676], [5.287, 4.764, 18.791], [3.897, 10.015, 20.863], [10.605, 3.191, 17.066], [3.301, 1.094, 15.253], [2.432, 10.012, 22.261], [10.523, 8.157, 18.909], [6.665, 6.525, 18.563], [8.03, 3.295, 16.945], [10.576, 1.314, 18.995], [2.525, 1.121, 18.558], [1.13, 4.767, 22.628], [5.677, 9.93, 13.943], [8.82, 4.765, 22.679], [5.011, 4.762, 21.152], [3.924, 4.821, 17.049], [6.381, 1.266, 22.623], [9.955, 10.007, 17.234], [10.608, 4.78, 19.116], [9.256, 4.732, 17.63], [5.271, 8.263, 19.069], [9.15, 10.013, 20.87], [1.176, 10.012, 20.68], [6.425, 10.012, 20.67], [9.314, 8.108, 16.79], [10.261, 4.766, 21.155], [1.771, 2.793, 14.813], [2.734, 6.736, 16.889], [6.72, 6.639, 15.535], [6.885, 3.203, 15.351], [5.378, 2.874, 16.838], [7.156, 6.63, 11.593], [6.524, 2.756, 12.233], [0.252, 1.186, 15.34], [1.554, 10.058, 14.688], [4.244, 5.2, 13.367], [5.788, 4.988, 14.936], [6.868, 10.033, 15.318], [0.228, 8.232, 15.276], [5.343, 9.981, 16.994], [8.01, 6.216, 16.954], [1.078, 6.227, 14.893], [10.548, 6.266, 16.989], [5.086, 9.507, 11.389]]}, "notes_on_the_results": {"known_limit": "Where our DFT code holds a lanthanide's 4f shell in the core, it uses pslibrary's PAW files with an added f projector. That projector was set by agreement with VASP, so a repeat in VASP isn't wholly independent. "}, "run_times": ["melt and quench of 2 cells with the learned potential PET-MAD, 64 runs (162 atoms): 2,073 to 5,385 s each on 4 vCPUs (AMD EPYC, Intel Xeon).", "r²SCAN relaxation in our DFT code, 128 runs (162 atoms): 126 to 837 s each on 16 vCPUs (AMD EPYC, Intel Xeon).", "HSE06 single point in our DFT code, 4 runs (162 atoms): 454 to 574 s each on 16 vCPUs (AMD EPYC)."]}